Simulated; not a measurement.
{"formula": "BaRhAuBi2", "space_group": "P2_1/m", "property": "electric field gradients and quadrupole couplings", "method": {"name": "r²SCAN+rVV10", "program": "dft", "known_error": "These runs use's own PAW data, which differ from the ground state's."}, "notes": ["Spin–orbit coupling is left out, which can move the gradients at and beside Au and Bi. In our tests it moved some heavy elements' by next to nothing, and Bi's in Bi₂Se₃ by over half."], "caution": "Some of these results are doubtful; see the notes after them.", "values": {"sites": {"Ba": {"Vzz_1e21_V_per_m2": 1.85, "asymmetry": 0.54, "isotope": "137Ba", "quadrupole_coupling_size_MHz": 10.6, "highest_NQR_line_MHz": 5.53}, "Rh": {"Vzz_1e21_V_per_m2": -1.67, "asymmetry": 0.2}, "Au": {"Vzz_1e21_V_per_m2": -4.98, "asymmetry": 0.16, "isotope": "197Au", "quadrupole_coupling_size_MHz": 65.9, "highest_NQR_line_MHz": 33.1}, "Bi1": {"Vzz_1e21_V_per_m2": -5.96, "asymmetry": 0.21, "Vzz_axis": "at 33° to its shortest bond (to Rh)", "isotope": "209Bi", "quadrupole_coupling_size_MHz": 60.9, "highest_NQR_line_MHz": 10.1}, "Bi2": {"Vzz_1e21_V_per_m2": -26.2, "asymmetry": 0.13, "Vzz_axis": "along c", "isotope": "209Bi", "quadrupole_coupling_size_MHz": 267, "highest_NQR_line_MHz": 44.5}}}, "structure": {"cell": {"a": 4.943, "b": 4.915, "c": 10.831, "beta": 91.05}, "sites": [["Ba", "2e", 0.2401, 0.25, 0.2435], ["Rh", "2e", 0.2532, 0.25, 0.611], ["Au", "2e", 0.7886, 0.25, 1], ["Bi", "2e", 0.2824, 0.25, 0.857], ["Bi", "2e", 0.7492, 0.25, 0.5003]], "relaxed_in": "r²SCAN+rVV10", "starting_structure": "a calculated one from the Open Quantum Materials Database"}, "ground_state": {"method": "r²SCAN+rVV10", "program": "dft", "energy_above_hull_meV_per_atom": 56, "magnetic_order": "none"}, "notes_on_the_results": {"notes": ["The gradients are for atoms at rest. Vzz is the tensor's principal value of largest size. A coupling is the size of eQVzz/h, for the isotope's tabulated quadrupole moment Q (Stone, IAEA, INDC(NDS)-0833, 2021, and for Bi arXiv:2503.19488). A site's number counts its element's sites in the structure's order.", "By Löwdin's projections in the DFT code, Bi1's p orbital along the axis of Vzz holds 1.16 electrons, and the two across it 1.17 each on average; Bi2's p orbital along the axis of Vzz holds 1.19 electrons, and the two across it 1.02 each on average. These counts move charge from anions to cations, so they compare only between sites with like neighbours, and to about 0.03 electron. In our tests an imbalance of under 0.2 electron followed the gradient poorly.", "The gradient at Au is less sure than the known error says. Those of linear gold(I) were 11 to 38% too small, and those of square-planar gold(III) up to 1.9 mm/s off, most of all where the measured one is near zero.", "At Ba, Rh and Au, a coarser mesh of k-points may change the gradient by up to a quarter, or by 0.04 × 10²¹ V/m² where it is small."]}, "run_times": {"this_property": ["r²SCAN+rVV10 single point with electric field gradients (10 atoms, 1,560 k-points): 1.8 min on 16 vCPUs (Intel Xeon).", "r²SCAN+rVV10 single point with electric field gradients on a coarser k-mesh as a check (10 atoms, 726 k-points): 1.8 min on 4 vCPUs (Intel Xeon).", "r²SCAN+rVV10 single point (10 atoms, 360 k-points): 70 s on 16 vCPUs (Intel Xeon).", "Together these used 55 vCPU-minutes."]}}